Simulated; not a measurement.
{"formula": "PbZrO3", "space_group": "Pbam", "property": "band gap", "method": {"name": "HSE06, without phonons or spin–orbit coupling, but for the values that name the coupling", "program": "dft", "known_error": "In our tests on 56 compounds of Tl, Pb or Bi, HSE06 without spin–orbit coupling missed the measured gap by 0.5 eV on average, and was usually too wide."}, "notes": ["The change that spin–orbit coupling makes to the gap is from HSE06 made self-consistent with it.", "In our tests on 16 gaps under 4 eV, HSE06 with the coupling was 0.2 eV narrower than measured on average, and it can be 1 eV narrower in an ionic crystal."], "caution": "The crystal's structure or ground state is in some doubt; see the notes after the results.", "structure": {"cell": {"a": 5.915, "b": 11.827, "c": 8.219}, "sites": [["Pb", "4g", 0.2032, 0.1298, 0], ["Pb", "4h", 0.1942, 0.1237, 0.5], ["Zr", "8i", 0.2398, 0.376, 0.2504], ["O", "4e", 0, 0, 0.2966], ["O", "4f", 0, 0.5, 0.2691], ["O", "4g", 0.1987, 0.9036, 0], ["O", "4h", 0.2235, 0.8446, 0.5], ["O", "8i", 0.0326, 0.2383, 0.2201]], "relaxed_in": "r²SCAN", "starting_structure": "a measured one from the Crystallography Open Database"}, "values": {"band_gap_eV": 3.85, "gap_type": "direct", "valence_top_at": "Γ", "conduction_bottom_at": "Γ", "least_direct_gap_eV": 3.85, "band_gap_with_spin_orbit_eV": 3.56, "least_direct_gap_with_spin_orbit_eV": 3.56}, "ground_state": {"method": "r²SCAN", "program": "dft", "energy_above_hull_meV_per_atom": 34, "band_gap_eV": 3.26, "band_gap_with_spin_orbit_eV": 2.96, "magnetic_order": "none"}, "notes_on_the_results": {"notes": ["The remaining notes are on the crystal's structure and ground state.", "The ground state's band edges weren't searched for again with spin–orbit coupling, so its gap with that may be too wide."]}, "run_times": {"this_property": ["HSE06 single point with band energies (40 atoms, 18 k-points, bands at 1 k-point): 3.2 min on 32 vCPUs (AMD EPYC).", "HSE06 single point (40 atoms, 8 k-points): 82 s on 16 vCPUs (AMD EPYC).", "HSE06+SOC single point (40 atoms, 8 k-points): 8.8 min on 32 vCPUs (AMD EPYC).", "Together these used 6.8 vCPU-hours."]}}